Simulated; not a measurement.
{"formula": "Gd3RuO7", "space_group": "Cmc2_1", "property": "core-level shift in X-ray photoemission", "of": {"line": "O 1s", "reference": "IrO₂, in space group 136"}, "method": {"name": "r²SCAN without spin–orbit coupling, with a core electron taken out of one atom in a supercell of 88 atoms, and the valence electrons relaxed (ΔSCF). Our own script subtracts the reference crystal's result", "program": "VASP 6.6.1, with our DFT code and pydefect 0.10.1 for a charged supercell's images", "known_error": "Our only tests on magnets were ten lines of Fe, Co, Ni, NiO, Co₃Sn₂S₂, CuBi₂O₄ and VN (to which r²SCAN gives moments), of which divalent Cu's lay 1.5 eV below the measured one, and the others from 0.7 below to 0.4 above, while in ionic oxides without moments most lines were about 1 eV too high."}, "notes": ["The spins were started in the crystal's ferrimagnetic order. The reference, IrO₂, is calculated with no moments allowed, so any shift includes what the moments themselves do.", "The hole leaves the supercell charged. The screening part includes a correction of +0.29 eV for its periodic images, with the electrons' permittivity of 6.5 to 6.9 that our DFT code gives in PBEsol+U.", "Counted from the valence band's top, as the known error's measurements of such crystals are too, a shift tells as much of that top as of the atom's charge. Counted from the Fermi level, as most spectra are, the line would lie higher by up to that top's real distance from the conduction band. The top is r²SCAN's, whose error differs between kinds of state, so a small shift between two crystals with unlike tops may be the functional's.", "The f states of Gd are treated as ordinary bands, without spin–orbit coupling or a correction for their correlation. If they lie at the valence band's top, the energy, which is counted from there, is less sure than usual.", "The sites of O are numbered as the structure lists them, and a value without a site is the mean over its atoms.", "A positive shift is a higher binding energy than the reference's. The initial-state part is from the level's depth in the ground state, and the screening part is positive where the hole is screened less well than in the reference. Satellites, vibrations and surfaces are left out.", "The level's depth is from the crystal's own cell, and the screening part from two runs of the supercell with the same settings, with the hole and without. There the hole's atom is a species of its own, and the others may have softer PAW files.", "The reference was calculated at its measured structure.", "The remaining notes are on the crystal's structure and ground state.", "r²SCAN can choose the wrong magnetic order, or give one to a crystal that really has none."], "caution": "The crystal's structure or ground state is in some doubt; see the notes after the results.", "values": {"binding_energy_from_the_valence_band_top_eV": 528.08, "binding_energy_shift_eV": -1.92, "initial_state_part_eV": -2.85, "screening_part_eV": 0.92, "binding_energy_from_the_valence_band_top_by_site_eV": {"O1": 528.91, "O2": 528.08, "O3": 528.02, "O4": 527.72}, "binding_energy_shift_by_site_eV": {"O1": -1.09, "O2": -1.92, "O3": -1.98, "O4": -2.28}, "initial_state_part_by_site_eV": {"O1": -1.82, "O2": -2.82, "O3": -2.66, "O4": -3.56}, "screening_part_by_site_eV": {"O1": 0.74, "O2": 0.9, "O3": 0.69, "O4": 1.28}, "counted_from": "the valence band's top", "reference_counted_from": "the Fermi level"}, "structure": {"cell": {"a": 10.626, "b": 7.397, "c": 7.38}, "sites": [["Gd", "4a", 0, 0.0333, 0], ["Gd", "8b", 0.2247, 0.2984, 0.2572], ["Ru", "4a", 0, 0.4988, 0.5088], ["O", "4a", 0, 0.416, 0.2586], ["O", "8b", 0.1255, 0.3063, 0.9695], ["O", "8b", 0.1304, 0.3254, 0.5485], ["O", "8b", 0.1327, 0.0243, 0.2569]], "relaxed_in": "r²SCAN", "starting_structure": "a calculated one from the Materials Project"}, "ground_state": {"method": "r²SCAN", "program": "our DFT code", "energy_above_hull_meV_per_atom": 0, "magnetic_order": "ferrimagnetic", "kind_of_order_is_decided_in_this_method": false}, "notes_on_the_results": {"notes": ["The remaining notes are on the crystal's structure and ground state.", "The crystal's relaxation began in space group Cmcm with 22 atoms in the primitive cell, and didn't keep that symmetry.", "The magnetic order is undecided, since the lowest states are too close to rank with confidence.", "Without a U, the gap in r²SCAN of a compound with moments on an open d shell can be several times too narrow.", "The ground state leaves out spin–orbit coupling, which is strong on Ru, and can change or remove the moments, and with them the order and any gap."]}, "run_times": {"this_property": ["Our DFT code, PBEsol+U DFPT permittivity and Born charges with their ground state (22 atoms, 120 k-points, 288-point k-mesh for the field's response in a reduced basis, spin-polarised): 15 min on 32 vCPUs (AMD EPYC).", "pydefect, image-charge correction: 2 s on 4 vCPUs (Intel Xeon).", "Its runs, timed or not, include those on its reference."]}}